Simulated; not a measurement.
{"formula": "Yb2V2O7", "space_group": "Fd-3m", "property": "orbital make-up of the electronic states", "method": {"name": "r²SCAN+U (U = 1 eV on V), with Löwdin's projections of the states", "program": "our DFT code", "known_error": "In our tests on eleven compounds of Cr to Ni, VASP's U, which acts on other orbitals than our DFT code's, gave the d states 1 to 9 points more of the valence edge, in one made the lowest empty state another band's, and moved the d states' centre up by up to 0.4 eV and the anion's p down by up to 0.6 in the five where those were compared, while another choice of orbitals often changes a share by 10 to 60% of itself."}, "notes": ["Our DFT code projects the states on free atoms' orbitals, made orthogonal by Löwdin's method, and our own script averages over energy, so counts and shares are approximate.", "A shell's centre is the mean energy of the middle 80% of its filled states, over all its element's atoms, and its marks are the means around their 10% and 90% points. Its count includes its share of the bonds, so a formally empty shell has one too.", "What a shell has below the lowest energy that is counted, as in the 2s bands of N, O and F, is left out, so its count can be short.", "Energies are from the Fermi level, and states are counted down to −12 eV. A shell may have gaps between its marks, so its centre is a mean and needn't be a level. Weight in a distant band can pull a mark far out, and the centre too.", "The U lowers the filled states of the shell that it acts on and raises the empty ones, so these figures depend on its size.", "Densities of states are of both spins, and are converged to about 5%, except beside narrow peaks and in dips. Those at the Fermi level are averaged over about 0.1 eV, so beside a steep edge they take in its tail.", "The rest of the states lies in shells that aren't named, such as most elements' outer s, or in no orbital, as between the atoms. Most metals' empty p shells aren't projected on, so their neighbours' counts and shares take in part of that weight.", "The d shell of Yb is wide enough to take in part of the neighbours' states, so its weight in the filled states and at the Fermi level can be too high.", "These states are calculated without spin–orbit coupling, which would split Yb 4f.", "The remaining notes are on the crystal's structure and ground state.", "One compound that might be among its lowest competing phases, Yb₂V₃O₉ (structure by analogy, space group P1, with 28 atoms in its primitive cell), went uncalculated, so the energy above the hull may be too low.", "A real form can lie above another if it is made at high pressure or temperature. DFT can also misrank two forms, as r²SCAN puts rutile above anatase, and hcp Co above bcc.", "r²SCAN binds trivalent Yb too weakly, by about 0.6 eV for each Yb atom beyond its usual error, and divalent YbCl₂ by 0.4, in our tests against measurement. It also puts Yb's filled 4f levels too high, which narrows the gap of a compound of divalent Yb or closes it.", "r²SCAN+U can choose the wrong magnetic order, or give one to a crystal that really has none."], "caution": "The crystal's structure or ground state is in some doubt; see the notes after the results.", "values": {"filled_shells": {"Yb 5d": {"electrons_per_atom": 1.1, "centre_eV": -4.4, "lower_mark_eV": -5.8, "upper_mark_eV": -2.3}, "Yb 4f": {"electrons_per_atom": 13.1, "centre_eV": -2.09, "lower_mark_eV": -3.2, "upper_mark_eV": -1.2}, "V 3d": {"electrons_per_atom": 2.9, "centre_eV": -3.58, "lower_mark_eV": -5.8, "upper_mark_eV": -0.2}, "O 2p": {"electrons_per_atom": 4.9, "centre_eV": -3.7, "lower_mark_eV": -5.7, "upper_mark_eV": -1.8}}, "states_at_the_fermi_level_per_eV_per_atom": 0.55, "mean_states_per_eV_per_atom_in_ranges_from_the_fermi_level": {"−1.5 to 0 eV": 0.54, "−0.3 to 0 eV": 0.48, "0 to 0.3 eV": 0.6, "0 to 1.5 eV": 0.23}, "shares_at_the_fermi_level_percent": {"Yb 4f": 53, "V 3d": 28, "O 2p": 16, "Yb 5d": 1, "the rest": 2}, "states_at_the_fermi_level_per_eV_per_atom_of_its_element": {"Yb 5d": 0.018, "Yb 4f": 1.59, "V 3d": 0.84, "O 2p": 0.14}}, "structure": {"origin_choice": 2, "cell": {"a": 9.922}, "sites": [["Yb", "16c", 0, 0, 0], ["V", "16d", 0.5, 0.5, 0.5], ["O", "8a", 0.125, 0.125, 0.125], ["O", "48f", 0.419, 0.125, 0.125]], "relaxed_in": "r²SCAN+U (U = 1 eV on V)", "starting_structure": "a calculated one from the Materials Project"}, "ground_state": {"method": "r²SCAN+U", "program": "our DFT code", "energy_above_hull_meV_per_atom": 23, "magnetic_order": "ferrimagnetic", "kind_of_order_is_decided_in_this_method": false}, "notes_on_the_results": {"notes": ["Within 1.5 eV of the Fermi level the density of states, per eV and atom and averaged over about 0.1 eV, is highest (2.09) at −1.25 eV. It stays above half of that from −1.33 to −1.12 eV. Unaveraged, it is under 0.002, as in a gap or a very light band, from about +0.18 to +0.42 eV.", "The remaining notes are on the crystal's structure and ground state.", "Another structure of this formula, one built by analogy with a form of Ca₂V₂O₇, in space group P-1, lies 12 meV per atom below the crystal.", "The magnetic order is undecided, since the lowest states are too close to rank with confidence.", "The electrons with a U may settle in several states, and this is the lowest that a search found in this cell.", "The crystal comes out as a metal with its U, which suits insulators: a U favours moments, and an order of charges or orbitals that would open a gap can be missed.", "Spin–orbit coupling takes the ground state's density of states at the Fermi level from 0.55 to 0.90 per eV per atom. So large a change may come from a sharp peak, and is then unreliable."]}, "run_times": {"this_property": ["Our DFT code, r²SCAN+U single point with density of states (22 atoms, 6×6×6 k-mesh, 12×12×12 k-mesh for the density of states, spin-polarised): 2.3 min on 16 vCPUs (AMD EPYC)."]}}